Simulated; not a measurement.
{"formula": "ScMgCo", "space_group": "Cmcm", "property": "magnetocrystalline anisotropy and orbital moments", "method": {"name": "r²SCAN with spin–orbit coupling, in the projected form, by second variation, summed by tetrahedra", "program": "dft", "known_error": "On 20 ferromagnetic metals in our tests, given their measured structures and orders, it had the measured easy direction for 16 and the anisotropy constant within a factor of two for 10, but another order can reverse its sign. r²SCAN has no unique form for spins that can tilt. On 60 random magnets with small cells, in the DFT code but with smearing, older PAW data and coarser k-meshes, the spin–orbit part in its multicollinear form, which we trust less, differed from the projected form's by a median of 21%, and had the other sign for 6. In the projected form, second variation came within 10% of self-consistent runs for 56 of the 58 of those that had both."}, "notes": ["The anisotropy is for 0 K, and includes the dipolar energy. We haven't tested the orbital moments against measurements.", "The remaining notes are on the crystal's structure and ground state.", "r²SCAN puts the magnetic metals Cr, Fe and Co too low in energy beside many of their compounds, so one that has been made can seem unstable, most of all where that element is among its competing phases.", "r²SCAN can give a metal moments that are too large, or that the real one lacks, and can choose the wrong order."], "structure": {"cell": {"a": 3.425, "b": 18, "c": 3.673}, "sites": [["Sc", "4c", 0, 0.0852, 0.25], ["Mg", "4c", 0, 0.3016, 0.25], ["Co", "4c", 0, 0.4593, 0.25]], "relaxed_in": "r²SCAN", "starting_structure": "a calculated one from the Alexandria database"}, "values": {"anisotropy_constant_MJ_per_m3": 0.094, "anisotropy_energy_meV_per_magnetic_atom": 0.033, "easy_axis": "b", "hard_axis": "c", "direction_is_clear_of_the_k_point_error": true, "spin_magnetisation_T": 0.16, "orbital_moments_μB": {"spins along b": {"Sc": -0.006, "Co": 0.06}, "spins along a": {"Sc": -0.005, "Co": 0.052}}}, "ground_state": {"method": "r²SCAN", "program": "dft", "energy_above_hull_meV_per_atom": 71, "magnetic_order": "ferromagnetic"}, "notes_on_the_results": {"notes": ["Spin–orbit coupling is added to the collinear state by second variation. In r²SCAN the spin moments within atomic spheres are Sc −0.22, Co 1.31 μB.", "The easiest direction is b. Spins along a cost 0.0333 meV per magnetic atom more, and along c, the hardest, 0.1960. The barrier between the first two is K = 0.094 MJ/m³, to within about 0.007 from the k-points and how they are summed.", "In meV per magnetic atom, the energy along a less that along b is made of +0.0328 from spin–orbit coupling in second variation with smearing, −0.0001 from removing the smearing and +0.0006 from the dipolar fields between the atoms (without a sample's shape). Half the change in each element's spin–orbit energy is Sc −0.0001, Mg −0.0009, Co +0.0338. That splits what two elements cause together equally between them, and would add up to the first part if second order were exact.", "Orbital moments are means over a site's atoms, projected on orthogonalised (Löwdin) atomic orbitals, in second variation, and positive where parallel to the atom's spin.", "The anisotropy field 2|K|/M would be 1.51 T and the hardness 2.20, but no field, magnetic hardness or energy product is given as a value where μ₀M is under 0.2 T.", "The dipolar part is summed over the spin density of the run without spin–orbit coupling. It leaves out each atom's field on itself, taking an atom to be all the points that lie nearest to it. With touching spheres as the atoms, it would be +0.0014 meV per magnetic atom, in place of +0.0006.", "In its projected form, r²SCAN sees the spin density only along the direction that is being tested, so a tilt of the spins away from that direction has no exchange field.", "The finest k-mesh has 3,456 points. The directions' energies are summed on it by tetrahedra, which have no smearing but converge more slowly with the k-mesh. The density, the spin and orbital moments and the elements' shares have a Gaussian smearing of 0.1 eV. The PAW data and the cutoff, of 561 eV, are the defaults of the DFT code."]}, "run_times": {"this_property": ["r²SCAN single point (6 atoms, 432 k-points, spin-polarised): 21 s on 4 vCPUs (Intel Xeon).", "NumPy and SciPy, dipolar sum over the spin density: 3 s on 4 vCPUs (Intel Xeon).", "r²SCAN single point with force-theorem magnetic anisotropy, continued from the converged state (6 atoms, 432 k-points, 3,456-point k-mesh for the non-self-consistent bands, spin-polarised): 2.5 min on 4 vCPUs (Intel Xeon).", "Together these used 12 vCPU-minutes."]}}